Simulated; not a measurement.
{"formula": "Ge3P4", "space_group": "P-43m", "property": "piezoelectric response", "method": {"name": "r²SCAN, from the Berry phases and stresses of strained cells, the Born charges and the vibrations at Γ, at 0 K", "program": "dft", "known_error": "In our tests of r²SCAN on three crystals like wurtzite, d₃₃ was 2 to 20% from the measured one, and a soft crystal's coefficients, or those whose electrons' and atoms' parts largely cancel, can be much further off."}, "notes": ["The coefficients are the independent ones of one domain, in Voigt's notation, with x along a and y in the plane of a and b. e is for a held strain, and d for a free crystal. Both change sign in the inverted crystal."], "caution": "The crystal's structure or ground state is in some doubt; see the notes after the results.", "structure": {"cell": {"a": 5.226}, "sites": [["Ge", "3c", 0, 0.5, 0.5], ["P", "4e", 0.2228, 0.2228, 0.2228]], "relaxed_in": "r²SCAN", "starting_structure": "a calculated one from the Alexandria database"}, "values": {"largest_longitudinal_e_C_per_m2": 0.31, "largest_longitudinal_d_pC_per_N": 2.7, "largest_shear_d_pC_per_N": 4.6, "size_of_hydrostatic_d_pC_per_N": 0.0, "largest_longitudinal_g_mV_m_per_N": 19.0, "largest_thickness_coupling_k2_percent": 0.5, "largest_shear_thickness_coupling_k2_percent": 0.9, "largest_clamped_film_e31f_C_per_m2": 0.27, "largest_harvesting_figure_GPa": 0.53, "e_C_per_m2": {"e14": 0.27}, "d_pC_per_N": {"d14": 4.6}, "elastic_constants_GPa": {"C11": 113, "C12": 39.8, "C44": 58.7}}, "ground_state": {"method": "r²SCAN", "program": "dft", "energy_above_hull_meV_per_atom": 45, "magnetic_order": "none"}, "notes_on_the_results": {"notes": ["The longitudinal e is largest in size along [111], at +0.31 C/m². Of that, −0.23 comes from the electrons with the atoms held, and +0.54 from the atoms' shifts, which follow the vibration at 371 cm⁻¹ (63% P and 37% Ge, by kinetic energy).", "A plate's most nearly longitudinal thickness vibration has a coupling k² of up to 0.5%, with the plate's normal along [111]. Along it, the static permittivity with the cell held is 15.6, and the stiffness against stretching is 142 GPa. A shear thickness vibration's k² is up to 0.9%, with the normal along [110]. Its motion is along (x, y, z) = (0.00, 0.00, 1.00), with an e of 0.27 C/m² in size and a stiffness at zero field of 58.7 GPa. The static permittivity along that normal is 15.6.", "In a film that its substrate holds in the plane, the transverse coefficient e₃₁,f, which is the charge on its faces for a stretch in the plane, is up to 0.27 C/m² in size, with the film's normal along [001]. With that normal, e₃₁,f is −0.27 C/m² for a stretch along (x, y, z) = (0.71, −0.71, 0.00), against +0.27 for one across that. Of the −0.27, +0.20 comes from the electrons with the atoms held, and −0.47 from the atoms' shifts, which follow the vibration at 371 cm⁻¹ (63% P and 37% Ge, by kinetic energy). The harvesting figure e₃₁,f²/ε is up to 0.53 GPa, with the normal along [001], where the film's relative permittivity is 15.6.", "In size, the largest longitudinal d is 2.7 pC/N, along [111]. The largest voltage coefficient g of a plate with electrodes on its faces, which is d over the free crystal's permittivity, both along its normal, is 19.0 mV m/N, along [111]. The largest shear coefficient of any cut is 4.6 pC/N in size, with the field along [001], and the shear in the plane normal to the field. The crystal isn't polar, so an equal pressure on all sides gives no polarisation.", "The remaining notes are on the crystal's structure and ground state.", "In r²SCAN, a gap as narrow as this crystal's is often half the real one, or less."]}, "run_times": {"this_property": ["r²SCAN DFPT Γ-point phonons, permittivity and Born charges with their ground state (7 atoms, 256 k-points, 14×14×14 k-mesh for the density and further k-points of its own for the field's response): 61 s on 4 vCPUs (AMD EPYC 9R45).", "r²SCAN single point with Berry-phase polarisation, 3 runs (7 atoms, 9×9×9 k-mesh): 16 to 45 s each on 4 vCPUs (Intel Xeon), summing to 82 s.", "Together these used 9.5 vCPU-minutes."]}}